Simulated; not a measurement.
{"title": "A matched pair for the selective deposition of HfO₂: HfCp(NMe₂)₃, with thiophene as the inhibitor, on W(110) and on Si₃N₄", "precursor": "HfCp(NMe₂)₃ [(cyclopentadienyl)tris(dimethylamido)hafnium]", "inhibitor": "thiophene", "series": ["Selective deposition: each precursor, after thiophene, on two surfaces. The first is bare W(110), and the second is amorphous Si₃N₄ with 4.3 NH₂ and 4.3 NH per nm²", "Selective deposition: HfCp(NMe₂)₃ [(cyclopentadienyl)tris(dimethylamido)hafnium], after each inhibitor, on two surfaces. The first is bare W(110), and the second is amorphous Si₃N₄ with 4.3 NH₂ and 4.3 NH per nm²"], "method": "Plane-wave PAW DFT, on periodic slabs. Learned potentials quenched any glass and proposed the poses and paths, and r²SCAN+rVV10 refined the lowest, so it gives the structures, bond lengths and charges. The other functionals' energies are single points on those structures, with hybrids only where the slab has a gap. A lower pose or path may exist, and only a few sorts of first reaction were searched. On a layer those were up to three sorts at what is left of the surface, and one attack on the inhibitor.", "known_errors": "Such calculations failed our test of whether they predict a measured selectivity. A kinetic rule, which we fixed beforehand, turned their energies into a call of growth on one surface, on the other, or with no selectivity. It was right for 22 of 50 published cases (44%), where always saying “no selectivity” is right for 25. Of the 25 selective cases it got 6 and had 3 backwards, and it called 9 of the other 25 selective. Where all the functionals agreed it was right for 19 of 38. On 24 further cases it got 11, as does that same guess. This tests the slabs, the energies and that rule together, and says nothing of any one energy's accuracy. The simpler comparisons of rates that are given here weren't tested themselves, and neither they nor the methods' agreement should be read as a forecast of whether or where a film grows. Each surface is one small, ideal patch, which is taken to stay as it is. A rate is that of the most reactive site that was found, however scarce, so a face with few such sites can seem as reactive as one with many. Steps, grain boundaries, dirt, later reactions, the precursor's decomposition in the gas and the growth of nuclei are left out, so a ratio of first steps' rates isn't a film's selectivity. This method's transition states missed our check against measurements: r²SCAN+rVV10 put 18 of 19, mostly of small molecules on silicon and metals, lower against the gas than experiments do, and was off by 0.38 eV on average (76% of their mean size, or 3.7 decades in a rate at 250 °C), and rev-vdW-DF2 by 0.30 eV (59%). A second check judged r²SCAN+rVV10's mean errors by pass marks that we fixed beforehand. Its measurements are mostly of small molecules, and its desorptions mostly of weakly bound ones, near 200 K. The 55 free-energy barriers to desorption from metals were 22% off, mostly too high, which passes, but is no better than guessing one value for all (rev-vdW-DF2 was 30% off, mostly too low, and misses). Without Au and Ag r²SCAN+rVV10's error is 32%, which would miss. The 31 on bare oxides and graphite were 18% off, which passes (rev-vdW-DF2 was 29% off, and misses). The 20 prefactors of desorption were 1.5 decades off, mostly too high, which only just passes, but is no better than guessing one value for all. The 16 free-energy barriers to a first reaction on metals were 26% off, mostly too low, which misses (rev-vdW-DF2 was 26% off, mostly too low, and misses). The 14 free-energy barriers to a layer's decomposition on metals were 51% off, mostly too high, which misses, and is no better than guessing one value for all (rev-vdW-DF2 was 50% off, and misses). The worst was four times too high, in a perfect layer that left its fragments no free site, and 3 more layers gave no value. The 10 chances that a precursor reacts at a collision were 4.2 decades off, too high in 8, which misses, and is no better than guessing one value for all (rev-vdW-DF2 was 4.0 decades off, too high in 8, and misses). About half of those references are our estimates from the dose that saturates a face, whereas the calculation is for its best site. The 12 chances that H₂ or CH₄ reacts at a collision with a metal were 1.6 decades off, too high in 12, which passes (rev-vdW-DF2 was 1.0 decades off, too high in 10, and passes). The 43 full layers' densities were 27% off, which misses. On metals the outcome was right for 42 of 43 molecules that react on heating, and 18 of 27 that leave whole, which misses. Another 5 of its slowest cases hadn't ended. No rate was checked for a precursor of Mo, Ru or Hf, on a native oxide, or for any precursor on a layer. The Si₃N₄ slab isn't in its lowest form. The values here count from the slab as it was prepared, unless they say otherwise.", "definitions": "Energies are electronic ones, in eV, with no zero-point term. A binding energy, a top and a reaction energy count from the surface and the molecule apart, and are negative where they lie lower. A reaction's top is its highest saddle, or what stands in for one, and its products may lie higher still. Its barrier is that top above the whole molecule's bound state, as it's given. No barrier was searched between that state and the gas or a path's start, so the desorption barrier is taken as the binding's size. A reaction's values are those of the site where its path was followed, and its product may lie lower at another. A table of the fastest reaction's rates takes each method's own fastest at each temperature. But on a layer each reaction's way in from the gas was followed too, and gives the top where it's the harder step. A star marks what is bound to the surface, and ·H a molecule or ligand that has taken up a hydrogen.", "rates": {"about": "Rates are by transition-state theory, from each named method's energies on r²SCAN+rVV10's structures, with a value for each temperature. The spread is the range of the methods' logarithms. rev-vdW-DF2 and optB88-vdW are close kin, so their agreement shows little. Gases are ideal, with their translation, rigid rotation, symmetry number and spin. Calculated vibrations are r²SCAN+rVV10's harmonic ones, of the whole molecule and of the surface's light atoms that it engages. A small imaginary one counts as real, and any under 50 cm⁻¹ is raised to that. Estimated vibrations come from a rule of ours, which turns a gas's rigid motions into soft vibrations and is fitted to calculated ones, so their prefactors are only typical ones. On 919 calculated states, most of them outside that fit, it misses the free energy's thermal part by 12% on average (about 13-fold in a rate at 280 °C), and by far more with bulky ligands, so it's shifted to match a like calculated state where there is one. For a bulky precursor that is bonded or reacting on an insulator's layer, that shift instead comes from fits of ours to how tightly its structure is held, made on about 4,000 calculated states. With each face left out in turn, they miss those states' thermal part by 5% on average (about threefold in a rate at 250 °C). They're less sure in the most crowded states, and at a top that is no saddle. On a conductor's layer the same fits are used, and are less sure, since they were made on insulators. They're corrected there by half of their mean miss on the clean face, for that precursor or else for others. Every site is taken to cover 0.2 nm², to match the calculated one, to ignore its neighbours and to trap each molecule that strikes it while it's empty. Desorption follows from that by detailed balance. “At once” marks a constant over kT/h, about 10¹³ s⁻¹, where this theory fails and no spread is given. A reaction's rate is how fast an unreacted site is converted for good, if that were its only reaction. A product can fall back until its by-product leaves, or until a further step uses it up, which is assumed to take a second. Only the time that a site spends unreacted is counted, so a rate can exceed that step's. An H atom that splits off an arriving molecule on a metal is assumed not to return. The rate includes the wait for a molecule, so it can't exceed the collisions, and methods that all reach that limit may still differ on the barrier. Tunnelling, other conformers and a weakly bound molecule's free gliding are left out, so the spread isn't the whole error. These are single steps on an ideal face, and not rates of growth.", "celsius": [150, 250, 350], "pressures_Pa": {"precursor": 10, "inhibitor": 100}}, "surfaces": {"W(110)": {"is": "bare W(110)", "work_function_eV": {"r²SCAN+rVV10": 4.99}}, "Si₃N₄": {"is": "amorphous Si₃N₄ with 4.3 NH₂ and 4.3 NH per nm²", "note": "This is one patch of 1.2 nm² of one glass, whose sites differ from each other and from other patches'. Its top has tetrahedra that share an edge, which may be unusually reactive.", "slab's_band_edges_from_the_vacuum_eV": {"r²SCAN+rVV10": {"highest_filled": -4.53, "lowest_empty": -0.76}, "HSE06-D3(BJ)": {"highest_filled": -5.15, "lowest_empty": -0.75}}}}, "precursor_on_the_clean_surfaces": {"W(110)": {"cell": "1.13 nm², 64 atoms before the gas, 3×3 k-points and 510 eV", "doubts": ["Some of these results are doubtful; see the notes after them."], "whole_molecule": {"held_by": "3 bonds between its Hf and the face's W, 7 bonds between its C and the face's W and 2 bonds between its N and the face's W", "shortest_distances_Å": {"its Hf to the face's W": 2.91, "its C to the face's W": 2.22, "its N to the face's W": 2.3}, "its_most_stretched_bond": "Hf–C, by 90%", "bader_charge_of_the_bound_molecule_e": -1.34, "binding_energy_eV": {"r²SCAN+rVV10": -4.46, "rev-vdW-DF2": -3.85, "optB88-vdW": -3.6, "spread": "0.86 eV (19%)"}, "vibrations": "calculated", "desorption": {"log10_prefactor_per_second_at_250_C": 22.3, "log10_rate_constant_per_second": {"r²SCAN+rVV10": [-31.5, -21.2, -14.2], "rev-vdW-DF2": [-24.2, -15.3, -9.3], "optB88-vdW": [-21.2, -12.9, -7.2], "spread": [10.3, 8.3, 7.0]}}}, "fastest_reaction_by_r²SCAN+rVV10_at_250_C": {"equation": "HfCp(NMe₂)₃ → C₁₁H₂₂HfN₃* + H*, by C–H scission", "doubts": ["Its top is the highest structure on the lowest way through all that DFT's search calculated, and may be no true saddle.", "Some of these results are doubtful; see the notes after them."], "sort": "scission of one of its C–H bonds", "lengths_at_its_top_Å": {"C–H, parting": 1.48}, "bader_charge_of_the_gas's_atoms_at_its_end_e": -2.16, "vibrations": "calculated", "log10_prefactor_per_second_at_250_C": 12.9, "notes_on_the_results": {"doubts": ["An approximate top stands in for its transition state, so its rate is rough.", "On its path the molecule comes near its periodic image, so the values include that contact."]}}, "other_reactions": [{"equation": "HfCp(NMe₂)₃ → Hf(C₅H₅)(NMe₂)₂* + NMe₂*", "doubts": ["Some of these results are doubtful; see the notes after them."], "notes_on_the_results": {"doubts": ["On its path the molecule comes near its periodic image, so the values include that contact.", "Its reaction energy is that of a lower form of the product, to which no way was calculated."]}}, {"equation": "HfCp(NMe₂)₃ → Hf(NMe₂)₃* + C₅H₅*", "no_result": "DFT followed it, but its top, its product or its rate was unsound, so its values are left out. As calculated it wasn't clearly faster than those that are given, though it might be."}], "notes_on_the_results": {"doubts": ["The bound molecule comes within 2.2 Å of its periodic image, so its energy includes that contact.", "The bound molecule has a bond far longer than in the gas (Hf–C, by 90%), so it's only loosely called whole. Its binding, and the barriers that count from it, are those of a molecule that has already opened or partly come apart."]}}, "Si₃N₄": {"cell": "1.16 nm², 105 atoms before the gas, 1×1 k-points and 510 eV", "doubts": ["Some of these results are doubtful; see the notes after them."], "whole_molecule": {"held_by": "1 hydrogen bond between its N and the face's H", "shortest_distances_Å": {"its N to the face's H": 2.15}, "bader_charge_of_the_bound_molecule_e": 0.0, "binding_energy_eV": {"r²SCAN+rVV10": -1.09, "rev-vdW-DF2": -0.96, "optB88-vdW": -1.28, "HSE06-D3(BJ)": -1.22, "ωB97M-V": -1.21, "spread": "0.32 eV (29%)"}, "vibrations": "calculated", "desorption": {"log10_prefactor_per_second_at_250_C": 19.2, "log10_rate_constant_per_second": {"r²SCAN+rVV10": [7.5, 9.8, 11.3], "rev-vdW-DF2": [9.1, 11.1, 12.3], "optB88-vdW": [5.3, 8.0, 9.8], "HSE06-D3(BJ)": [6.1, 8.6, 10.3], "ωB97M-V": [6.1, 8.6, 10.3], "spread": [3.8, 3.1, 2.5]}}}, "fastest_reaction_by_r²SCAN+rVV10_at_250_C": {"equation": "N–H* + HfCp(NMe₂)₃ → N–Hf(C₅H₅)(NMe₂)₂* + HNMe₂", "sort": "exchange of its NMe₂ with the face's N–H", "lengths_at_its_top_Å": {"N–H, parting": 1.25, "H–N, forming": 1.35, "Hf–N, forming": 2.56}, "reaction_energy_with_the_by_product_in_the_gas_eV": {"r²SCAN+rVV10": -0.83, "rev-vdW-DF2": -0.72, "optB88-vdW": -0.96, "HSE06-D3(BJ)": -1.06, "ωB97M-V": -1.0, "spread": "0.34 eV (41%)"}, "desorption_barrier_of_the_by_product_eV": {"r²SCAN+rVV10": 0.34, "rev-vdW-DF2": 0.2, "optB88-vdW": 0.33, "HSE06-D3(BJ)": 0.26, "ωB97M-V": 0.4, "spread": "0.20 eV (59%)"}, "vibrations": "calculated", "log10_prefactor_per_second_at_250_C": 11.1}, "other_reactions": [{"equation": "N–H* + HfCp(NMe₂)₃ → N–Hf(NMe₂)₃* + CpH", "doubts": ["Some of these results are doubtful; see the notes after them."], "r²SCAN+rVV10": {"reaction_energy_with_the_by_product_in_the_gas_eV": -0.12}, "notes_on_the_results": {"doubts": ["On its path the molecule comes near its periodic image, so the values include that contact."]}}, {"equation": "HfCp(NMe₂)₃ → HfC₁₁H₂₃N₃*, with new covalent bonds", "no_result": "DFT followed it, but its top, its product or its rate was unsound, so its values are left out. As calculated it wasn't clearly faster than those that are given, though it might be."}], "notes_on_the_results": {"doubts": ["The search for poses also met a reacted state at about -1.5 eV in r²SCAN+rVV10, below the bound molecule and every product on the surface that is given. No path to it is given, so the molecule may be held more firmly than these values and rates suggest."]}}}, "inhibitor_on_the_clean_surfaces": {"W(110)": {"cell": "1.13 nm², 64 atoms before the gas, 3×3 k-points and 510 eV", "whole_molecule": {"held_by": "6 bonds between its C and the face's W and 1 bond between its S and the face's W", "shortest_distances_Å": {"its C to the face's W": 2.17, "its S to the face's W": 2.47}, "its_most_stretched_bond": "C–C, by 8%", "bader_charge_of_the_bound_molecule_e": -1.09, "binding_energy_eV": {"r²SCAN+rVV10": -3.07, "rev-vdW-DF2": -2.73, "optB88-vdW": -2.54, "spread": "0.53 eV (17%)"}, "vibrations": "calculated", "desorption": {"log10_prefactor_per_second_at_250_C": 18.2, "log10_rate_constant_per_second": {"r²SCAN+rVV10": [-18.1, -11.1, -6.4], "rev-vdW-DF2": [-13.9, -7.8, -3.6], "optB88-vdW": [-11.7, -6.0, -2.1], "spread": [6.4, 5.1, 4.3]}}}, "fastest_reaction_by_r²SCAN+rVV10_at_250_C": {"equation": "thiophene → C₄H₄S*, with its ring open", "doubts": ["Some of these results are doubtful; see the notes after them."], "sort": "scission of its C–S bond", "lengths_at_its_top_Å": {"C–S, parting": 1.85}, "bader_charge_of_the_gas's_atoms_at_its_end_e": -1.67, "vibrations": "calculated", "log10_prefactor_per_second_at_250_C": 12.7, "notes_on_the_results": {"doubts": ["Its saddle is very loose, or another motion's."]}}, "other_reactions": [{"equation": "thiophene → C₄H₃S* + H*, by C–H scission"}]}, "Si₃N₄": {"cell": "1.16 nm², 105 atoms before the gas, 1×1 k-points and 510 eV", "whole_molecule": {"held_by": "no bond or hydrogen bond, going by distances", "shortest_distances_Å": {"its H to the face's N": 2.52}, "bader_charge_of_the_bound_molecule_e": -0.01, "binding_energy_eV": {"r²SCAN+rVV10": -0.55, "rev-vdW-DF2": -0.49, "optB88-vdW": -0.62, "HSE06-D3(BJ)": -0.67, "ωB97M-V": -0.61, "spread": "0.18 eV (33%)"}, "vibrations": "calculated", "desorption": {"log10_prefactor_per_second_at_250_C": 15.7, "log10_rate_constant_per_second": {"r²SCAN+rVV10": [10.4, 11.4, 12.1], "rev-vdW-DF2": [11.2, 12.0, 12.6], "optB88-vdW": [9.6, 10.8, 11.5], "HSE06-D3(BJ)": [9.0, 10.3, 11.2], "ωB97M-V": [9.7, 10.8, 11.6], "spread": [2.2, 1.7, 1.4]}}}, "reactions": "None was found, of the sorts that are searched."}}, "inhibitor_layers": {"W(110)": {"form": "a layer of C₄H₄S from thiophene, held by S–W and C–W bonds (thiophene → C₄H₄S*)", "molecules_in_the_cell": 4, "molecules_per_nm2": 2.7, "height_Å": 3.0, "bonds_to_the_face": {"C–W": {"for_each_molecule": 6.8, "mean_Å": 2.32}, "S–W": {"for_each_molecule": 3.0, "mean_Å": 2.5}}, "share_of_the_face_hidden_from_above": 0.85, "widest_opening_from_above_Å": 2.5, "widest_opening_with_one_missing_Å": 3.8, "energy_of_adding_the_first_eV": {"r²SCAN+rVV10": -4.52, "rev-vdW-DF2": -4.1, "optB88-vdW": -3.91, "spread": "0.61 eV (13%)"}}, "Si₃N₄": {"no_layer": "No layer was built, since by r²SCAN+rVV10 the whole molecule leaves within a second even at 100 °C, and no reaction that was found would leave a lasting product within an hour at 1 kPa and up to 400 °C."}}, "precursor_on_a_layer_with_one_molecule_missing": {"W(110)": {"cell": "1.48 nm², with 111 atoms in the slab and its layer, 2×2 k-points and a cutoff of 510 eV", "not_searched": ["No further reaction was searched, since in the learned potential the precursor reacts freely with the face itself."], "whole_molecule": {"held_by": "no bond or hydrogen bond, going by distances", "shortest_distances_Å": {"its H to the face's W": 2.33}, "height_of_its_Hf_above_the_undisturbed_layer's_highest_heavy_atom_Å": 3.2, "bader_charge_of_the_bound_molecule_e": -0.03, "binding_energy_eV": {"r²SCAN+rVV10": -1.09, "rev-vdW-DF2": -0.9, "optB88-vdW": -1.15, "spread": "0.25 eV (23%)"}, "vibrations": "estimated", "desorption": {"log10_prefactor_per_second_at_250_C": 19.1, "log10_rate_constant_per_second": {"r²SCAN+rVV10": [7.4, 9.7, 11.2], "rev-vdW-DF2": [9.7, 11.5, 12.7], "optB88-vdW": [6.8, 9.1, 10.7], "spread": [2.9, 2.4, 2.0]}}}}}, "comparison": {"about": "These are calculated steps on ideal slabs, and no forecast of whether or where a film grows, even where the methods agree. A rule that we built on such steps called 22 of 50 published cases of selective deposition rightly (44%), where always saying “no selectivity” gets 25. What follows comes from the same states as the rates above. The precursor's uptake is how often an empty site gains it for at least a second. Where the bound molecule stays that long, every collision is assumed to count, less any that a calculated saddle before that state turns back. Otherwise it's the collisions times the chance of its likeliest reaction that leaves its central atom there. It has a range where a product can fall back or carry that atom off, or where the whole molecule, if it ignored its neighbours, would fill most sites but leaves within a second, as the further step that uses that state up takes a second or no time. Where r²SCAN+rVV10 has a by-product leave within that second, its calculated exit is the further step, and gives no range. By our own criterion the inhibitor stays where a lone molecule takes the layer's form within 100 s at 100 Pa, and then can't return to the gas within a second. A form that loses an H to a metal, or an acidic one to a bare metallic nitride's N or a metal's adsorbed O (whose hop to the metal is assumed), stays instead unless it's over 0.2 eV uphill in free energy, with that H adsorbed or gone as H₂ at 0.1 Pa, and always where we lack the H's energy. The layer is then taken to be complete, unless heat removes one of its molecules, or takes one over the top of a scission on a metal (other than a β hydrogen's), within a second, which may only thin it, and the precursor then has no rate. Nor has it where a form that wouldn't last crosses such a top, or loses one of two fragments other than H, sooner than it returns to the gas. Otherwise, where no form stays the surface is taken to be clean, though a few molecules may still break there, and where only another form does, whose layer wasn't calculated, the precursor has no rate. A layer is full by our own cut-off on what a further molecule gains, and a missing molecule's site is as it was before the inhibitor came. Further bonds, cross-links and reactions of a molecule's leftover ligands are left out, and only a few sorts of loss were searched. A form that has given off a by-product is assumed not to return, though on a hydroxylated oxide it might, by taking a neighbouring OH's proton.", "the_inhibitor's_fate": {"W(110)": {"note": "These leave out its decomposition, which has no calculated rate.", "r²SCAN+rVV10": ["stays unless it decomposes", "stays unless it decomposes", "stays unless it decomposes"], "rev-vdW-DF2": ["stays unless it decomposes", "stays unless it decomposes", "stays unless it decomposes"], "optB88-vdW": ["stays unless it decomposes", "stays unless it decomposes", "stays unless it decomposes"]}, "Si₃N₄": {"r²SCAN+rVV10": ["doesn't stay", "doesn't stay", "doesn't stay"], "rev-vdW-DF2": ["doesn't stay", "doesn't stay", "doesn't stay"], "optB88-vdW": ["doesn't stay", "doesn't stay", "doesn't stay"], "HSE06-D3(BJ)": ["doesn't stay", "doesn't stay", "doesn't stay"], "ωB97M-V": ["doesn't stay", "doesn't stay", "doesn't stay"]}}, "log10_of_the_precursor's_uptake_on_W(110)_over_that_on_Si₃N₄": {"without the inhibitor": {"r²SCAN+rVV10": [2.6, 3.7, 4.4], "rev-vdW-DF2": [4.7, 5.4, 5.8], "optB88-vdW": [1.1, 2.4, 3.3], "spread": [3.6, 3.0, 2.5]}}, "at_250_C": {"the inhibitor": "By r²SCAN+rVV10, on W(110) the inhibitor stays unless it decomposes, and on Si₃N₄ it doesn't stay. On W(110) no rate is given for the layer's loss by heat or H₂O.", "without the inhibitor": "By r²SCAN+rVV10, on W(110) the precursor binds by 4.5 eV and stays, and is assumed to be taken up at every collision, which is an upper limit, as any barrier on its way in is left out. On W(110) its bound state already has a bond far longer than in the gas, and so is partly reacted. On Si₃N₄ the precursor is taken up by reacting (N–H* + HfCp(NMe₂)₃ → N–Hf(C₅H₅)(NMe₂)₂* + HNMe₂), at about 10^0 s⁻¹. On Si₃N₄ a reaction whose path wasn't found could be faster. Its calculated uptake is at least tenfold faster on W(110) by all 3 methods. It's over 1 s⁻¹ on both by r²SCAN+rVV10 and optB88-vdW."}}, "run_times": {"about": "Measured hours of all the calculations that this pair draws on, most of which other records share. A card is a GPU.", "programs": ["dft", "dft", "PET-MAD-S 1.6.0", "simple-dftd3 1.7"], "r²SCAN+rVV10": {"core_hours": 1121.24, "card_hours": 0.26}, "rev-vdW-DF2": {"core_hours": 110.04}, "optB88-vdW": {"core_hours": 120.68}, "HSE06-D3(BJ)": {"core_hours": 1.18, "card_hours": 0.07}, "ωB97M-V": {"core_hours": 2.48, "card_hours": 0.11}, "searches, and other runs": {"core_hours": 295.66, "card_hours": 0.17}}}